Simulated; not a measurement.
{"formula": "Cr5Si", "space_group": "Cmmm", "property": "magnetic moments under pressure", "method": {"name": "r²SCAN, from cells of slightly less and more volume with the shape and atoms relaxed, at 0 K", "program": "dft", "known_error": "In our tests of r²SCAN on three strongly magnetic metals, the net moment's fall with pressure was within 12% of the measured one in two of them, but three times too small in YFe₂, and in 29 crystals whose d ln m/d ln V was 1 or more, another meta-GGA found no magnetic order in half, and typically differed by a factor of two in the rest."}, "notes": ["r²SCAN can give V, Cr or Mn moments that are too large, or that the real metal lacks, and may then make it far too soft. In one test, on ten metals in which a third or more of the atoms were of those elements and had at least 1 μB, three bulk moduli were 24 to 43% below the measured ones, and the rest within 18%.", "The remaining notes are on the crystal's structure and ground state.", "r²SCAN puts the magnetic metals Cr, Fe and Co too low in energy beside many of their compounds, so one that has been made can seem unstable, most of all where that element is among its competing phases.", "r²SCAN can give a metal moments that are too large, or that the real one lacks, and can choose the wrong order."], "structure": {"cell": {"a": 4.105, "b": 8.723, "c": 4.113}, "sites": [["Cr", "2a", 0, 0, 0], ["Cr", "4i", 0, 0.3323, 0], ["Cr", "4j", 0, 0.1706, 0.5], ["Si", "2c", 0.5, 0, 0.5]], "relaxed_in": "r²SCAN", "starting_structure": "a calculated one from the Alexandria database"}, "values": {"log_moment_slope_with_log_volume": 3.21, "hydrostatic_bulk_modulus_GPa": 94.3}, "ground_state": {"method": "r²SCAN", "program": "dft", "energy_above_hull_meV_per_atom": 44, "magnetic_order": "antiferromagnetic"}, "notes_on_the_results": {"notes": ["With 2% less and more volume (steps of 0.02 in ln V), and the shape and atoms relaxed, in the same magnetic order, the pressure changes by +1.64 and −2.13 GPa, which is a bulk modulus of 94.3 GPa. Each 1% of volume changes a by 0.37%, b by 0.28% and c by 0.35%.", "The integral of the spin density's size, which is 1.89 μB per atom, changes by −7.41% when squeezed and by +5.41% when stretched, so d ln m/d ln V is 3.21."]}, "run_times": {"this_property": ["r²SCAN relaxation in a fixed cell, 8 runs (12 atoms, 600 k-points, spin-polarised): from 16 s (1 step) to 32 s (4 steps) on 16 vCPUs (AMD EPYC), summing to 3.2 min."]}}